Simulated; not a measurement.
{"formula": "FeGa3", "space_group": "P4_2/mnm", "property": "point defect", "of": {"defect": "Sn on Ga's site", "site": ["Ga", "8j", 0.3447, 0.3447, 0.2637]}, "method": {"name": "HSE06 supercell at one k-point, with the atoms held where r²SCAN left them after a search in PBEsol, and corrected for its size", "program": "VASP 6.6.1, with our DFT code for the band gap and the permittivities, and pydefect 0.10.1 for the correction", "known_error": "Twenty donors' levels were 0.13 eV from measured ones on average, but the eight deeper than 0.1 eV were 0.3 off and the worst 1.2."}, "notes": ["HSE06 may make the gap of a non-magnetic compound of Fe far too wide, as it does pyrite's by over 1 eV, so levels may lie nearer one edge or both than is given.", "The remaining notes are on the crystal's structure and ground state.", "In an intermetallic compound, boride, carbide or silicide of a transition metal, the gap in r²SCAN can be too wide as well as too narrow."], "caution": "Some of these results are doubtful; see the notes after them.", "structure": {"cell": {"a": 6.185, "c": 6.495}, "sites": [["Fe", "4f", 0.157, 0.157, 0], ["Ga", "4c", 0, 0.5, 0], ["Ga", "8j", 0.3447, 0.3447, 0.2637]], "relaxed_in": "r²SCAN", "starting_structure": "a measured one from the Crystallography Open Database"}, "values": {"host_band_gap_eV": 0.97, "stable_charges": null, "transition_levels": null}, "ground_state": {"method": "r²SCAN", "program": "our DFT code", "energy_above_hull_meV_per_atom": 0, "magnetic_order": "none"}, "notes_on_the_results": {"notes": ["Charges from +1 to −1 were calculated, in a supercell of 64 atoms whose images lie 10.9 Å apart. There, at one mean-value k-point, away from Γ, VASP relaxed ten defect structures with PBEsol, and then, with r²SCAN, the best at each charge that the defect held. A relaxation stops, often at its first step in the second functional, once it is predicted to gain under 4 meV more in the first or 8 meV in the second, and that gain is counted. One that runs out of steps may have up to 50 meV left. The size correction (after Kumagai and Oba) uses a static permittivity of 37 to 44 by axis. Of two sites it is on the one that is lowest at a charge of +1, by 0.28 eV in PBEsol. Its other charges were started only there, and on another site its levels may differ.", "VASP then ran HSE06 on three of the defect's structures and on the perfect cell, with the atoms held. Those are the states that were stable in r²SCAN or might become so, and the hybrid hasn't tested any other charge. The valence-band top is the perfect cell's highest level, moved by r²SCAN's step from its k-point to the true top, and the gap of 1.0 eV is HSE06's by our DFT code.", "In a hybrid, at least one of this crystal's defects came out stable throughout the gap with its spin spread over many atoms. So the host's own atoms probably take moments in any cell that has spin, which then lies far too low beside those that were run without it. No charge or level here is settled.", "The defect seems to be neutral at every Fermi level, with no level found in the gap. No positive state was found to be stable in the gap. No negative state was found to be stable in the gap.", "Counting from the valence-band top, the study from r²SCAN's energies, in the same gap, has (+1/0) at 0.66 eV.", "At a charge of 0, with one unpaired electron, it has 3 Fe at 2.44 to 2.54 Å and 5 Ga at 2.76 to 2.98 Å, where Ga had 3 Fe at 2.37 to 2.47 Å and 5 Ga at 2.72 to 2.90 Å.", "In our runs such a defect very seldom keeps an odd electron at every Fermi level, so another stable charge and its level may well have been missed. Only the nearest neighbours are listed, so longer bonds may be left out."]}, "run_times": {"this_property": ["Our DFT code, r²SCAN single point (16 atoms, 36 k-points): 9 s on 4 vCPUs (AMD EPYC).", "Our DFT code, HSE06 single point with band energies (16 atoms, 54 k-points, bands at 3 k-points): 88 s on 16 vCPUs (AMD EPYC).", "Our DFT code, r²SCAN single point with band energies (16 atoms, 5×5×5 k-mesh, bands at 4 k-points): 9 s on 4 vCPUs (AMD EPYC).", "Our DFT code, r²SCAN DFPT Γ-point phonons, permittivity and Born charges with their ground state (16 atoms, 5×5×5 k-mesh, 5×5×5 k-mesh for the density and further k-points of its own for the field's response): 75 s on 16 vCPUs (AMD EPYC).", "pydefect, finite-size charge corrections, 11 runs: 2 to 3 s each on 4 vCPUs, summing to 23 s.", "Its runs, timed or not, include those on the perfect crystal, and the semilocal search for the defect's structures."]}}